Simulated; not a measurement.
{"formula": "Na3Mn3TaSe8", "space_group": "R-3m", "property": "magnetic ground state among collinear orders", "method": {"name": "r²SCAN", "program": "dft", "known_error": "On metals of V to Ni other than oxides and halides in our tests, it told rightly whether a magnet has a net moment or is an antiferromagnet in 82 of 96, made strong magnets' net moments 14% too large on average, and gave moments to 13 of 22 that have no magnetic order. Its competing phases and elements may have used any of our builds. Put on one zero, their energies agreed within 0.13 meV per atom in nine of ten, but about one magnetic run in fifty ended in another state."}, "notes": ["The moments are spins alone, and a site's is that within a sphere whose radius is about 0.4 of its atom's shortest bond.", "A label such as Se1 counts that element's sites, in the structure's order.", "The values with spin–orbit coupling rest on a further run, with no atom moved and the spins started along c. All the others leave it out.", "The polarisation is averaged over about 0.1 eV.", "Without a U, r²SCAN can turn an insulating sulfide or selenide with moments into a metal, as r²SCAN did GaV₄S₈ in our tests, though most such metals had no gap in HSE06 either.", "r²SCAN can give a metal moments that are too large, or that the real one lacks, and can choose the wrong order."], "caution": "Some of these results are doubtful; see the notes after them.", "structure": {"cell": {"a": 7.561, "c": 20.934}, "sites": [["Na", "9d", 0.5, 0, 0.5], ["Mn", "9e", 0.5, 0, 0], ["Ta", "3a", 0, 0, 0], ["Se", "6c", 0, 0, 0.2649], ["Se", "18h", 0.1637, 0.8363, 0.0697]], "relaxed_in": "r²SCAN", "starting_structure": "a calculated one from the Alexandria database"}, "values": {"magnetic_order": "ferromagnetic", "kind_of_order_is_decided_in_this_method": false, "net_moment_μB_per_formula_unit": 13.0, "magnetisation_T": 0.44, "site_moments_μB": {"Mn": 4.11, "Ta": 0.24, "Se1": -0.06, "Se2": -0.05}, "spin_polarisation_at_fermi_level_percent": 100, "whole_band_gap_of_the_insulating_spin_eV": 1.16, "with_spin_orbit": {"sizes_of_spin_moments_μB": {"Mn": 4.11, "Ta": 0.23}, "net_spin_moment_μB_per_formula_unit": 13.0}, "without_it_on_the_same_k_points": {"sizes_of_spin_moments_μB": {"Mn": 4.11, "Ta": 0.23}, "net_spin_moment_μB_per_formula_unit": 13.0}, "list_of_orders": [{"order": "parallel spins", "energy_meV_per_magnetic_atom": 0}, {"order": "spins opposed in none of the Mn–Mn pairs at 3.78 Å, none at 6.55 Å and half at 7.31 Å", "energy_meV_per_magnetic_atom": 2.7}, {"order": "spins opposed in none of the Mn–Mn pairs at 3.78 Å, none at 6.55 Å and all at 7.31 Å", "energy_meV_per_magnetic_atom": 7.3}, {"order": "spins opposed in 2/3 of the Mn–Mn pairs at 3.78 Å, 2/3 at 6.55 Å and 2/3 at 7.31 Å", "energy_meV_per_magnetic_atom": 19.7}]}, "ground_state": {"method": "r²SCAN", "program": "dft", "energy_above_hull_meV_per_atom": 22}, "notes_on_the_results": {"notes": ["By their coarse meshes of k-points, the list's energies can be several meV off.", "The magnetic order is undecided, since the lowest states are too close to rank with confidence. One of them has opposed spins and no net moment, and the values are for another.", "This is the lowest state found from eight collinear starts. The list's distances and energies, per Mn, are from rougher runs with fewer k-points, on the structure relaxed from parallel spins. With the full k-points, and relaxed only where that promised a gain, the best other state of short period (spins opposed in none of the pairs at 3.78 Å, none at 6.55 Å and all at 7.31 Å) lies 6.1 meV per Mn higher. An order that turns over less often, as with two layers up and two down, or unevenly, as with one spin in four, lies closer to parallel spins, at +2.8 meV per Mn with the full k-points, but isn't counted as the best other state. The list leaves out further states, from +23 up.", "It is a half-metal, with its gap in the minority spin."]}}